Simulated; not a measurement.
{"series": "The Σ9 (111)/(-1-15)[1-10] asymmetric tilt boundary in rock salt crystals", "what_changes": "the crystal", "about": "These values are gathered from the members' own records, and the series may have further members that aren't given here. A pair of members is compared in the methods that have both. The methods disagree on it if two put it in opposite orders, each by more than any stated margin, and it's otherwise too close to tell if one is within that margin. Signs are counted likewise. A percentage is null where the mean size is within the margin. Agreement between methods doesn't show that they're right.", "quantities": [{"quantity": "the boundary's energy, in J/m²", "methods_and_checks": [{"for": ["HfN", "TaC", "TiC", "ZrN"], "about": "DFT at 0 K in the DFT code, on the lowest form that a search with potentials found, but for any that was set aside. r²SCAN relaxed it, and PBEsol and RPBE are single points, scaled to their own bulk volumes. The boundary has the crystal's own composition. The parted faces keep the boundary's repeat, with no larger reconstruction, and may keep part of the boundary. A larger repeat or a further search may find a weaker cut. Our energies of conducting compounds' boundaries have no lab check, as we found no usable measurement."}, {"for": ["MgO"], "about": "DFT at 0 K in the DFT code, on the lowest form that a search with potentials found, but for any that was set aside. r²SCAN relaxed it, and HSE06 and PBEsol are single points, scaled to their own bulk volumes. The boundary has the crystal's own composition. The parted faces keep the boundary's repeat, with no larger reconstruction, and may keep part of the boundary. A larger repeat or a further search may find a weaker cut. Too few measurements could be compared to pass or fail our energies of oxides' boundaries. The mean error of r²SCAN was 0.83 J/m² for 2 loosely measured polycrystals, MgO and Al₂O₃ (45% of their size). Two or three ordered boundaries stood for each."}, {"for": ["TiN"], "about": "DFT at 0 K in the DFT code, on the lowest form that a search with potentials found, but for any that was set aside. r²SCAN relaxed it, and PBEsol and RPBE are single points, scaled to their own bulk volumes. The boundary has the crystal's own composition. The parted faces keep the boundary's repeat, or a small multiple of it, with no larger reconstruction, and may keep part of the boundary. A larger repeat or a further search may find a weaker cut. Our energies of conducting compounds' boundaries have no lab check, as we found no usable measurement."}], "members": [{"member": "HfN", "note": "Few or none of the search's random starts led straight to this form, so a lower one may well exist.", "r²SCAN": 1.705, "PBEsol": 2.143, "RPBE": 1.47}, {"member": "MgO", "r²SCAN": 2.408, "HSE06": 2.281, "PBEsol": 2.273}, {"member": "TaC", "r²SCAN": 2.046, "PBEsol": 2.082, "RPBE": 1.834}, {"member": "TiC", "r²SCAN": 2.198, "PBEsol": 2.156, "RPBE": 1.877}, {"member": "TiN", "note": "Few or none of the search's random starts led straight to this form, so a lower one may well exist.", "r²SCAN": 2.459, "PBEsol": 2.542, "RPBE": 2.087}, {"member": "ZrN", "r²SCAN": 2.184, "PBEsol": 2.518, "RPBE": 1.918}], "agreement": {"margin": 0.02, "all methods": {"on_each_member's_sign": {"agree": 6, "disagree": 0}, "on_each_pair's_order": {"agree": 11, "disagree": 2, "too_close_to_tell": 2}}, "PBEsol against r²SCAN": {"on_each_member's_sign": {"agree": 6, "disagree": 0}, "on_each_pair's_order": {"agree": 11, "disagree": 2, "too_close_to_tell": 2}, "mean_difference": 0.119, "mean_absolute_difference_as_percent_of_the_mean_size": 8.2, "mean_absolute_difference_in_changes_between_members_as_percent_of_their_mean_size": 83.0}, "RPBE against r²SCAN": {"on_each_member's_sign": {"agree": 5, "disagree": 0}, "on_each_pair's_order": {"agree": 9, "disagree": 0, "too_close_to_tell": 1}, "mean_difference": -0.281, "mean_absolute_difference_as_percent_of_the_mean_size": 13.3, "mean_absolute_difference_in_changes_between_members_as_percent_of_their_mean_size": 24.5}}}, {"quantity": "the work of separation, in J/m²", "methods_and_checks": [{"for": ["HfN", "TaC", "TiC", "ZrN"], "about": "DFT at 0 K in the DFT code, on the lowest form that a search with potentials found, but for any that was set aside. r²SCAN relaxed it, and PBEsol and RPBE are single points, scaled to their own bulk volumes. The boundary has the crystal's own composition. The parted faces keep the boundary's repeat, with no larger reconstruction, and may keep part of the boundary. A larger repeat or a further search may find a weaker cut. Our energies of conducting compounds' boundaries have no lab check, as we found no usable measurement."}, {"for": ["MgO"], "about": "DFT at 0 K in the DFT code, on the lowest form that a search with potentials found, but for any that was set aside. r²SCAN relaxed it, and HSE06 and PBEsol are single points, scaled to their own bulk volumes. The boundary has the crystal's own composition. The parted faces keep the boundary's repeat, with no larger reconstruction, and may keep part of the boundary. A larger repeat or a further search may find a weaker cut. Too few measurements could be compared to pass or fail our energies of oxides' boundaries. The mean error of r²SCAN was 0.83 J/m² for 2 loosely measured polycrystals, MgO and Al₂O₃ (45% of their size). Two or three ordered boundaries stood for each."}, {"for": ["TiN"], "about": "DFT at 0 K in the DFT code, on the lowest form that a search with potentials found, but for any that was set aside. r²SCAN relaxed it, and PBEsol and RPBE are single points, scaled to their own bulk volumes. The boundary has the crystal's own composition. The parted faces keep the boundary's repeat, or a small multiple of it, with no larger reconstruction, and may keep part of the boundary. A larger repeat or a further search may find a weaker cut. Our energies of conducting compounds' boundaries have no lab check, as we found no usable measurement."}], "members": [{"member": "HfN", "note": "Few or none of the search's random starts led straight to this form, so a lower one may well exist.", "r²SCAN": 3.01, "PBEsol": 3.15, "RPBE": 2.41}, {"member": "MgO", "r²SCAN": 1.77, "HSE06": 1.61, "PBEsol": 1.64}, {"member": "TaC", "r²SCAN": 3.97, "PBEsol": 4.46, "RPBE": 3.4}, {"member": "TiC", "r²SCAN": 3.81, "PBEsol": 4.16, "RPBE": 3.18}, {"member": "TiN", "note": "Few or none of the search's random starts led straight to this form, so a lower one may well exist.", "r²SCAN": 2.58, "PBEsol": 2.72, "RPBE": 1.79}, {"member": "ZrN", "r²SCAN": 2.63, "PBEsol": 2.8, "RPBE": 2.11}], "agreement": {"margin": 0.04, "all methods": {"on_each_member's_sign": {"agree": 6, "disagree": 0}, "on_each_pair's_order": {"agree": 15, "disagree": 0}}, "PBEsol against r²SCAN": {"on_each_member's_sign": {"agree": 6, "disagree": 0}, "on_each_pair's_order": {"agree": 15, "disagree": 0}, "mean_difference": 0.193, "mean_absolute_difference_as_percent_of_the_mean_size": 8.0, "mean_absolute_difference_in_changes_between_members_as_percent_of_their_mean_size": 25.0}, "RPBE against r²SCAN": {"on_each_member's_sign": {"agree": 5, "disagree": 0}, "on_each_pair's_order": {"agree": 10, "disagree": 0}, "mean_difference": -0.622, "mean_absolute_difference_as_percent_of_the_mean_size": 19.4, "mean_absolute_difference_in_changes_between_members_as_percent_of_their_mean_size": 15.2}}}, {"quantity": "the excess volume, in Å³/Å²", "methods_and_checks": [{"for": ["HfN", "TaC", "TiC", "ZrN"], "about": "DFT at 0 K in the DFT code, on the lowest form that a search with potentials found, but for any that was set aside. r²SCAN relaxed it, and PBEsol and RPBE are single points, scaled to their own bulk volumes. The boundary has the crystal's own composition. The parted faces keep the boundary's repeat, with no larger reconstruction, and may keep part of the boundary. A larger repeat or a further search may find a weaker cut. Our energies of conducting compounds' boundaries have no lab check, as we found no usable measurement."}, {"for": ["MgO"], "about": "DFT at 0 K in the DFT code, on the lowest form that a search with potentials found, but for any that was set aside. r²SCAN relaxed it, and HSE06 and PBEsol are single points, scaled to their own bulk volumes. The boundary has the crystal's own composition. The parted faces keep the boundary's repeat, with no larger reconstruction, and may keep part of the boundary. A larger repeat or a further search may find a weaker cut. Too few measurements could be compared to pass or fail our energies of oxides' boundaries. The mean error of r²SCAN was 0.83 J/m² for 2 loosely measured polycrystals, MgO and Al₂O₃ (45% of their size). Two or three ordered boundaries stood for each."}, {"for": ["TiN"], "about": "DFT at 0 K in the DFT code, on the lowest form that a search with potentials found, but for any that was set aside. r²SCAN relaxed it, and PBEsol and RPBE are single points, scaled to their own bulk volumes. The boundary has the crystal's own composition. The parted faces keep the boundary's repeat, or a small multiple of it, with no larger reconstruction, and may keep part of the boundary. A larger repeat or a further search may find a weaker cut. Our energies of conducting compounds' boundaries have no lab check, as we found no usable measurement."}], "members": [{"member": "HfN", "note": "Few or none of the search's random starts led straight to this form, so a lower one may well exist.", "r²SCAN": 0.81}, {"member": "MgO", "r²SCAN": 1.26}, {"member": "TaC", "r²SCAN": 0.33}, {"member": "TiC", "r²SCAN": 0.18}, {"member": "TiN", "note": "Few or none of the search's random starts led straight to this form, so a lower one may well exist.", "r²SCAN": 0.52}, {"member": "ZrN", "r²SCAN": 0.83}]}]}